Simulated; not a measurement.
{"formula": "Ba2IrPtSn4", "space_group": "Amm2", "property": "plasma frequency and Fermi velocity", "method": {"name": "r²SCAN", "program": "The DFT code and BoltzTraP2 26.3.1", "known_error": "In our tests on 28 metals, its plasma frequencies missed the measured ones by 13% in the median and were mostly too high, most of all in the magnets Fe and FeSn, at 1.7 and 2.6 times the measured."}, "notes": ["BoltzTraP2 interpolated the bands from 430 irreducible k-points. The sums over the Fermi surface are at 300 K, without spin–orbit coupling. The plasma frequency is Drude's, unscreened. All electrons are taken to have one mean free path λ, which isn't calculated. Correlations that make electrons heavier are left out."], "values": {"plasma_frequency_eV": 4.02, "rms_fermi_velocity_1e5_m_per_s": 6.46, "resistivity_times_mean_free_path_1e-16_ohm_m2": 20.4, "lowest_plasma_frequency_eV": 3.08, "highest_plasma_frequency_eV": 4.46, "resistivity_times_mean_free_path_along_best_axis_1e-16_ohm_m2": 16.9, "resistivity_times_mean_free_path_along_worst_axis_1e-16_ohm_m2": 31.6}, "structure": {"cell": {"a": 7.719, "b": 4.411, "c": 12.752}, "sites": [["Ba", "2a", 0, 0, 0], ["Ba", "2b", 0.5, 0, 0.1076], ["Ir", "2a", 0, 0, 0.2697], ["Pt", "2b", 0.5, 0, 0.8361], ["Sn", "4c", 0.1958, 0, 0.7195], ["Sn", "4c", 0.298, 0, 0.3877]], "relaxed_in": "r²SCAN", "starting_structure": "a calculated one from the Open Quantum Materials Database"}, "ground_state": {"method": "r²SCAN", "program": "dft", "energy_above_hull_meV_per_atom": 7, "magnetic_order": "none"}, "notes_on_the_results": {"notes": ["The plasma frequency is 4.46 eV along a, 4.35 along b and 3.08 along c, with a root mean square of 4.02. On their own k-mesh, these sums have 0.40 states per eV and atom at the Fermi level.", "The resistivity times λ is 16.9 × 10⁻¹⁶ Ω m² along a, 17.7 along b and 31.6 along c, with a harmonic mean of 20.4."]}, "run_times": {"this_property": ["r²SCAN single point with band energies (8 atoms, 225 k-points, bands at 83 k-points): 51 s on 4 vCPUs (AMD EPYC).", "r²SCAN single point with band energies, 4 runs (8 atoms, 225 k-points): from 23 s (bands at 192 k-points) to 36 s (bands at 430 k-points) on 16 vCPUs, summing to 1.8 min.", "BoltzTraP2, band interpolation and Boltzmann transport, 3 runs (8 atoms, 5 bands): from 5 s (192 irreducible k-points) to 6 s (430 irreducible k-points) on 4 vCPUs (AMD EPYC), summing to 17 s.", "Together these used 33 vCPU-minutes."]}}